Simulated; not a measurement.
{"formula": "SrMg2Ag2", "space_group": "I4/mmm", "property": "plasma frequency and Fermi velocity", "method": {"name": "r²SCAN", "program": "The DFT code and BoltzTraP2 26.3.1", "known_error": "In our tests on 28 metals, its plasma frequencies missed the measured ones by 13% in the median and were mostly too high, most of all in the magnets Fe and FeSn, at 1.7 and 2.6 times the measured."}, "notes": ["BoltzTraP2 interpolated the bands from 525 irreducible k-points. The sums over the Fermi surface are at 300 K, without spin–orbit coupling. The plasma frequency is Drude's, unscreened. All electrons are taken to have one mean free path λ, which isn't calculated. Correlations that make electrons heavier are left out.", "The remaining notes are on the crystal's structure and ground state.", "Another structure of this formula, one from OQMD in space group I4/mmm too but with its atoms arranged differently, lies 48 meV per atom below the crystal."], "values": {"plasma_frequency_eV": 5.4, "rms_fermi_velocity_1e5_m_per_s": 7.25, "resistivity_times_mean_free_path_1e-16_ohm_m2": 13.4, "lowest_plasma_frequency_eV": 4.94, "highest_plasma_frequency_eV": 5.61, "resistivity_times_mean_free_path_along_best_axis_1e-16_ohm_m2": 12.1, "resistivity_times_mean_free_path_along_worst_axis_1e-16_ohm_m2": 16.9}, "structure": {"cell": {"a": 4.753, "c": 22.299}, "sites": [["Sr", "4e", 0, 0, 0.1311], ["Mg", "4c", 0, 0.5, 0], ["Mg", "4e", 0, 0, 0.3101], ["Ag", "4d", 0, 0.5, 0.25], ["Ag", "4e", 0, 0, 0.432]], "relaxed_in": "r²SCAN", "starting_structure": "a calculated one from the Alexandria database"}, "ground_state": {"method": "r²SCAN", "program": "dft", "energy_above_hull_meV_per_atom": 56, "magnetic_order": "none"}, "notes_on_the_results": {"notes": ["The plasma frequency is 5.61 eV in the ab plane and 4.94 along c, with a root mean square of 5.40. On their own k-mesh, these sums have 0.53 states per eV and atom at the Fermi level.", "The resistivity times λ is 12.1 × 10⁻¹⁶ Ω m² in the ab plane and 16.9 along c, with a harmonic mean of 13.4."]}, "run_times": {"this_property": ["r²SCAN single point with band energies (10 atoms, 243 k-points, bands at 46 k-points): 17 s on 4 vCPUs (Intel Xeon).", "r²SCAN single point with band energies, 6 runs (10 atoms, 243 k-points): from 9 s (bands at 320 k-points) to 18 s (bands at 525 k-points) on 16 vCPUs, summing to 81 s.", "BoltzTraP2, band interpolation and Boltzmann transport, 4 runs (10 atoms, 10 bands): from 10 s (212 irreducible k-points) to 19 s (525 irreducible k-points) on 4 vCPUs (AMD EPYC), summing to 52 s.", "Together these used 26 vCPU-minutes."]}}